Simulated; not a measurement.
{"formula": "Sr2Al(CO3)F5", "space_group": "P2_1/c", "property": "dielectric response", "method": {"name": "r²SCAN perturbation theory, at 0 K", "program": "dft", "known_error": "In our tests against measurements, in r²SCAN, electronic permittivities of main-group and closed-shell compounds were typically 4% too high (65 crystals), and static ones under 20 were 4% off (85, mostly measured at room temperature)."}, "notes": ["The indices and the reflectance, at normal incidence, hold well below the gap and above the vibrations, and the polarisability is by Clausius and Mossotti's relation. A single permittivity is a mean over directions, and the single index and the reflectance follow from the mean electronic permittivity. The principal indices are listed lowest first, and the birefringence is their spread.", "Tensors have x along a and y in the plane of a and b, and a Born tensor is that of the atom at its site's listed position, with a row for each direction of the field. An element's sites are numbered in the structure's order.", "The listed frequencies are harmonic, at Γ and transverse, with each degenerate set given once. Stability away from Γ wasn't calculated.", "The remaining notes are on the crystal's structure and ground state.", "The gap in r²SCAN is typically 20 to 30% too narrow, by our tests."], "structure": {"cell": {"a": 5.466, "b": 8.672, "c": 13.449, "beta": 105.09}, "sites": [["Sr", "4e", 0.1936, 0.1099, 0.4023], ["Sr", "4e", 0.1949, 0.6394, 0.4112], ["Al", "4e", 0.3016, 0.6286, 0.6685], ["C", "4e", 0.3254, 0.1254, 0.6403], ["O", "4e", 0.0905, 0.1214, 0.589], ["O", "4e", 0.3808, 0.1298, 0.7391], ["O", "4e", 0.4971, 0.1247, 0.5906], ["F", "4e", 0.0115, 0.1285, 0.9304], ["F", "4e", 0.1706, 0.7251, 0.2336], ["F", "4e", 0.1762, 0.0277, 0.2266], ["F", "4e", 0.3884, 0.722, 0.0893], ["F", "4e", 0.4086, 0.0073, 0.0869]], "relaxed_in": "r²SCAN", "starting_structure": "a measured one from the Crystallography Open Database"}, "values": {"static_permittivity": 6.88, "electronic_permittivity": 2.3, "ionic_permittivity": 4.58, "refractive_index": 1.52, "principal_refractive_indices": [1.466, 1.536, 1.548], "birefringence": 0.083, "reflectance_below_the_gap": 0.042, "electronic_polarisability_Å3_per_formula_unit": 11.1, "static_permittivity_tensor": [[6.6, 0, -0.05], [0, 6.78, 0], [-0.05, 0, 7.26]], "electronic_permittivity_tensor": [[2.37, 0, 0.02], [0, 2.15, 0], [0.02, 0, 2.39]], "born_charges_e": [{"site": "Sr1", "mean": 2.47, "tensor": [[2.51, -0.05, 0.01], [-0.04, 2.35, 0.04], [0.01, 0.05, 2.55]]}, {"site": "Sr2", "mean": 2.5, "tensor": [[2.52, 0.03, 0], [0.02, 2.46, -0.06], [-0.03, -0.05, 2.53]]}, {"site": "Al", "mean": 2.92, "tensor": [[2.82, 0.01, -0.01], [-0.02, 2.79, -0.03], [0.31, -0.05, 3.15]]}, {"site": "C", "mean": 2.17, "tensor": [[3.12, 0.04, 0.17], [0.03, 0.33, 0.11], [0.03, 0.08, 3.06]]}, {"site": "O1", "mean": -1.53, "tensor": [[-2.24, -0.06, -0.55], [-0.04, -0.96, -0.03], [-0.51, -0.05, -1.4]]}, {"site": "O2", "mean": -1.42, "tensor": [[-1.12, 0, -0.23], [-0.01, -0.63, -0.08], [-0.27, -0.06, -2.51]]}, {"site": "O3", "mean": -1.5, "tensor": [[-2.15, 0.01, 0.49], [0, -0.88, -0.02], [0.46, -0.03, -1.46]]}, {"site": "F1", "mean": -1.14, "tensor": [[-1.14, -0.01, -0.09], [0, -1.17, -0.01], [-0.09, -0.02, -1.12]]}, {"site": "F2", "mean": -1.1, "tensor": [[-1.02, -0.27, 0.03], [-0.26, -1.03, 0.12], [-0.02, 0.06, -1.25]]}, {"site": "F3", "mean": -1.1, "tensor": [[-0.99, 0.27, 0.02], [0.26, -1.06, -0.13], [-0.02, -0.08, -1.25]]}, {"site": "F4", "mean": -1.14, "tensor": [[-1.16, 0.24, 0.07], [0.26, -1.1, -0.09], [0.06, -0.13, -1.16]]}, {"site": "F5", "mean": -1.12, "tensor": [[-1.15, -0.27, 0.08], [-0.3, -1.09, 0.07], [0.07, 0.1, -1.14]]}], "infrared_active_frequencies_cm-1": [46, 52, 72, 79, 96, 117, 119, 126, 129, 136, 139, 143, 153, 161, 161, 166, 174, 174, 180, 184, 192, 197, 200, 214, 215, 236, 239, 246, 248, 252, 252, 265, 269, 298, 310, 317, 318, 323, 328, 336, 340, 389, 391, 397, 401, 407, 415, 427, 428, 479, 496, 542, 548, 596, 597, 616, 639, 707, 708, 753, 754, 857, 859, 1105, 1105, 1425, 1426, 1482, 1500], "permittivity_that_each_adds": [0.01, 0.05, 0.0, 0.07, 0.26, 0.0, 0.13, 0.06, 0.0, 0.19, 0.07, 0.22, 0.4, 0.01, 0.34, 0.18, 0.0, 0.01, 0.0, 0.08, 0.73, 0.04, 0.52, 0.08, 0.0, 0.21, 0.01, 0.01, 0.0, 0.02, 0.0, 0.0, 0.0, 0.02, 0.0, 0.01, 0.0, 0.0, 0.0, 0.03, 0.01, 0.02, 0.0, 0.02, 0.02, 0.0, 0.0, 0.0, 0.02, 0.26, 0.0, 0.02, 0.0, 0.13, 0.14, 0.01, 0.0, 0.0, 0.0, 0.01, 0.0, 0.01, 0.0, 0.0, 0.0, 0.0, 0.07, 0.06, 0.0], "other_optical_frequencies_cm-1": [57, 65, 71, 81, 96, 98, 112, 117, 122, 130, 130, 133, 134, 140, 141, 159, 160, 163, 171, 175, 178, 179, 184, 193, 195, 198, 221, 229, 241, 243, 246, 250, 251, 253, 275, 277, 300, 303, 319, 324, 331, 331, 334, 345, 380, 382, 391, 396, 413, 422, 431, 432, 497, 516, 547, 550, 601, 617, 634, 645, 705, 705, 752, 754, 856, 859, 1105, 1105, 1445, 1445, 1498, 1541], "highest_polar_longitudinal_frequency_cm-1": 1543}, "measured": ["Measured: refractive index 1.527 (stenonite, monoclinic, at 589 nm, single value)."], "ground_state": {"method": "r²SCAN", "program": "dft", "energy_above_hull_meV_per_atom": 0, "magnetic_order": "none"}, "notes_on_the_results": {"notes": ["Of the 4.58 that the ions add to the mean permittivity, 0.73 comes from the vibration at 192 cm⁻¹ (kinetic energy 51% F and 35% Sr), 0.52 from that at 200 cm⁻¹ (43% O, 25% Sr and 24% F) and 0.40 from that at 153 cm⁻¹ (44% F, 26% Sr and 23% O). The lowest vibration that adds 0.1 or more is at 96 cm⁻¹ (50% Sr, 26% F and 18% O), and adds 0.26. The polar vibrations' mean frequency, weighted by what each adds and taken over inverse squares, is 168 cm⁻¹. That leaves out those under 79 cm⁻¹, which together add only 0.06.", "The lowest optical vibration's kinetic energy is 60% Sr, 26% F and 10% O, and the highest one's 71% C and 29% O.", "The structure's symmetry forbids piezoelectricity."]}, "run_times": {"this_property": ["r²SCAN DFPT Γ-point phonons, permittivity and Born charges with their ground state (48 atoms, 20 k-points, further k-points of its own for the field's response): 2.9 min on 16 vCPUs (AMD EPYC)."]}}